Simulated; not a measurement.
{"formula": "CrSe2", "space_group": "R3m", "property": "one free layer's structure and bands, and the energy to peel it off the crystal", "method": {"name": "r²SCAN+rVV10, with HSE06 for the gap that is marked so", "program": "dft", "known_error": "Layers with moments or a Hubbard U are all but untested against measurement, and in our tests of r²SCAN+rVV10 on others its exfoliation energies lay within the wide scatter of measurements for three crystals and 35% under the one measurement for a fourth, the gaps of 11 monolayers were on average a fifth narrower than tunnelling spectra give on a substrate (which itself narrows them), and the ionisation energies of three dichalcogenides were within 0.15 eV of the usual values on a substrate, so that with the narrow gaps their affinities came out 0.4 to 0.6 eV too large, while wide-gap BN's ionisation energy was 1.5 eV too small. Those tests were all without HSE06."}, "notes": ["The gap is called direct or indirect in the zone of the layer's magnetic cell.", "Here k is in the reciprocal vectors of the layer's cell.", "The layer's values leave out spin–orbit coupling.", "The free layer keeps the order of spins that it has within the crystal, and no other was tried.", "The crystal's spins or orbitals distort it. The bulk structure given here averages that out, but the layer keeps it, and its strain and contacts are counted from the distorted crystal.", "The shortest contact between the crystal's layers is Se–Se.", "The layer was relaxed with about 14 Å of vacuum between its images, keeping its symmetry, and wasn't tested for distortions or unstable vibrations. Its cell is converged to about 0.3% by its stress, with any steps made between relaxations in fixed cells.", "The space group and the ground state are the bulk crystal's, as are the sizes of the errors in the later notes, though their warnings about the method hold for the layer too.", "The remaining notes are on the crystal's structure and ground state.", "Without a U, the gap in r²SCAN+rVV10 of a compound with moments on an open d shell can be several times too narrow.", "r²SCAN+rVV10 can choose the wrong magnetic order, or give one to a crystal that really has none."], "caution": "Some of these results are doubtful; see the notes after them.", "values": {"exfoliation_energy_meV_per_Å2": 21.3, "exfoliation_energy_meV_per_atom": 67, "layer_band_gap_eV": 0.53, "layer_gap_is_direct": null, "layer_least_direct_gap_eV": 0.63, "layer_least_direct_gap_at": "a point near k = (0.43, 0.22)", "layer_band_gap_hse06_eV": 0.56, "layer_ionisation_energy_eV": 5.95, "layer_electron_affinity_eV": 5.43, "layer_magnetic_order": "antiferromagnetic", "layer_thickness_between_outermost_nuclei_Å": 3.15, "layer_strain_when_freed_percent": {"least": -0.3, "greatest": -0.2}, "layer_spacing_in_the_crystal_Å": 6.42, "shortest_contact_between_layers_Å": 3.79}, "structure": {"free_layer": {"layer_group_in_its_standard_setting": "cm2m", "cell": {"a": 5.661, "b": 6.642, "gamma": 90.0}, "columns": ["element", "x", "y", "height_Å", "moment_within_its_sphere_μB"], "atoms": [["Cr", 0.0014, 0.0, 0.0, 2.18], ["Cr", 0.0014, 0.5, 0.0, -2.18], ["Cr", 0.5013, 0.25, 0.0, -2.18], ["Cr", 0.5013, 0.75, 0.0, 2.18], ["Se", 0.166, 0.25, -1.573, 0.07], ["Se", 0.166, 0.75, -1.573, -0.07], ["Se", 0.666, 0.0, -1.573, -0.07], ["Se", 0.666, 0.5, -1.573, 0.07], ["Se", 0.166, 0.25, 1.573, 0.07], ["Se", 0.166, 0.75, 1.573, -0.07], ["Se", 0.666, 0.0, 1.573, -0.07], ["Se", 0.666, 0.5, 1.573, 0.07]], "relaxed_in": "r²SCAN+rVV10"}, "bulk_crystal": {"cell": {"a": 3.302, "c": 19.253}, "sites": [["Cr", "3a", 0, 0, 0], ["Se", "3a", 0, 0, 0.252], ["Se", "3a", 0, 0, 0.4148]], "relaxed_in": "r²SCAN+rVV10", "starting_structure": "a guess, made by putting other elements into another crystal's structure, and relaxing or resizing it with learned potentials"}}, "ground_state": {"method": "r²SCAN+rVV10", "program": "dft", "energy_above_hull_meV_per_atom": 151, "magnetic_order": "antiferromagnetic", "kind_of_order_is_decided_in_this_method": false}, "notes_on_the_results": {"notes": ["The layer's gap comes out indirect, with its valence top at a point near k = (0.43, 0.11) and its conduction bottom at a point near k = (0.43, 0.5), but by under 0.1 eV, too little for the method to settle.", "In HSE06, by the DFT code, at the same positions and without spin–orbit coupling, the layer's gap is 0.56 eV. The crystal's gap in HSE06 is 0.35 eV.", "The cell given is the layer's magnetic one, with 4 times the area of its chemical cell.", "The remaining notes are on the crystal's structure and ground state.", "Another structure of this formula, one from the Materials Project in space group P-3m1, lies 107 meV per atom below the crystal.", "The magnetic order is undecided, since the states that were compared may fill their orbitals differently.", "In its magnetic order, a distortion strains the crystal by up to 0.8% and shifts atoms by up to 0.01 Å, which is averaged out in the structure that is given."]}, "run_times": {"this_property": ["r²SCAN+rVV10 single point, 4 runs (12 atoms, spin-polarised): from 12 s (30 k-points, cell with vacuum) to 29 s (180 k-points) on 16 vCPUs (AMD EPYC), summing to 89 s.", "r²SCAN+rVV10 single point (12 atoms, 30 k-points, spin-polarised, cell with vacuum): 25 s on 4 vCPUs (AMD EPYC).", "r²SCAN+rVV10 relaxation in a fixed cell, 4 runs (12 atoms, 30 k-points, spin-polarised, cell with vacuum): from 14 s to 17 s (both of those: 3 steps) on 16 vCPUs (AMD EPYC), summing to 62 s.", "r²SCAN+rVV10 single point with band energies, 2 runs (12 atoms, 30 k-points, spin-polarised, cell with vacuum): 20 s (bands at 32 k-points) and 38 s (bands at 60 k-points) on 16 vCPUs (AMD EPYC).", "HSE06 single point with band energies, 2 runs (12 atoms, spin-polarised): 1.9 min (36 k-points, bands at 10 k-points) and 2.3 min (12 k-points, bands at 8 k-points, cell with vacuum) on 16 vCPUs (AMD EPYC).", "PBEsol+U single point, 10 runs (12 atoms, spin-polarised): from 7 s (12 k-points) to 17 s (9 k-points, cell with vacuum) on 4 vCPUs, summing to 1.9 min.", "PBEsol+U search for the lowest filling of the orbitals, 2 runs (12 atoms, spin-polarised, light settings): 15 s (12 k-points) and 22 s (9 k-points, cell with vacuum) on 4 vCPUs.", "HSE06 single point, 2 runs (12 atoms, spin-polarised): 41 s (12 k-points, cell with vacuum) and 41 s (36 k-points) on 16 vCPUs (AMD EPYC).", "Together these used 2.6 vCPU-hours."]}}